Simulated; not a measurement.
{"material": "amorphous Zr₆₇Ni₂₆Al₇", "nominal_atomic_percent": {"Al": 7.0, "Ni": 26.0, "Zr": 67.0}, "how_its_cells_were_made": "The learned potential PET-MAD-S 1.6 cooled 6 melts of about 100 atoms (starting temperature 2100 to 2300 K) at 23 to 25 K/ps, with its pressure corrected to DFT's, to 45% of their starting temperature, and then to 300 K in a few ps. VASP, in r²SCAN at one k-point, without spin, then relaxed each glass's atoms and volume at 0 K. So fast a quench leaves more disorder than a real glass has, and the composition may really crystallise or unmix.", "cell": "Number 3 of 6. One cell's values scatter about the glass's.", "atoms_in_the_cell": {"Al": 6, "Ni": 26, "Zr": 66}, "structure": {"method": "A learned potential's quench, relaxed in r²SCAN by VASP.", "cubic_cell_side_angstrom": 12.362, "positions_angstrom": {"Al": [[11.26, 1.96, 10.34], [1.7, 7.62, 2.97], [11.48, 10.32, 12.33], [0.84, 4.93, 1.12], [8.93, 2.74, 1.92], [0.29, 0.07, 5.57]], "Ni": [[3.17, 6.07, 4.08], [9.08, 10.44, 11.55], [2.24, 3.26, 7.71], [6.41, 9.06, 2.91], [4.39, 10.03, 10.82], [7.58, 2.14, 3.85], [7.15, 8.78, 12.2], [3.87, 8.53, 3.27], [0.51, 3.11, 11.72], [5.06, 9.66, 5.22], [11.33, 11.91, 10.1], [2.48, 1.75, 5.73], [5.35, 1.88, 11.89], [10.06, 3.03, 12.15], [7.77, 1.9, 11.65], [3.0, 12.12, 9.85], [2.81, 8.01, 11.56], [6.13, 3.6, 5.17], [0.09, 8.03, 5.0], [6.6, 5.3, 9.78], [10.56, 5.8, 8.31], [8.3, 6.75, 6.27], [10.38, 3.91, 3.72], [11.4, 11.3, 7.53], [9.09, 0.31, 2.62], [8.25, 8.82, 7.73]], "Zr": [[7.64, 1.88, 6.74], [9.45, 7.3, 3.94], [9.79, 0.41, 0.19], [5.79, 7.7, 7.63], [0.47, 7.6, 0.11], [3.91, 4.51, 5.97], [0.1, 3.99, 8.73], [1.53, 10.11, 10.54], [3.93, 10.2, 8.28], [11.11, 5.17, 11.21], [8.66, 0.45, 9.73], [8.55, 6.87, 9.45], [2.33, 3.8, 3.46], [1.47, 10.11, 4.24], [5.66, 6.76, 4.33], [8.92, 11.24, 7.21], [10.72, 1.6, 7.55], [11.67, 11.88, 2.59], [10.58, 7.99, 6.79], [7.9, 4.53, 12.01], [8.74, 10.04, 2.13], [10.14, 5.51, 1.61], [6.76, 11.29, 0.2], [8.01, 4.73, 3.91], [2.98, 2.82, 0.99], [4.25, 1.63, 7.55], [4.86, 4.33, 11.74], [12.3, 7.24, 9.44], [3.18, 8.02, 5.83], [10.12, 1.49, 4.57], [5.54, 4.14, 2.44], [9.62, 7.92, 12.2], [6.17, 11.43, 7.08], [1.05, 0.59, 8.48], [5.37, 7.28, 10.73], [4.8, 1.61, 4.38], [3.29, 11.66, 5.76], [12.24, 5.61, 3.77], [2.84, 2.35, 10.31], [4.61, 8.95, 0.83], [11.88, 2.58, 1.93], [11.5, 8.66, 2.5], [2.05, 5.35, 10.99], [5.54, 0.13, 9.93], [0.71, 0.49, 12.12], [6.37, 1.26, 1.76], [0.39, 3.05, 5.62], [3.94, 5.02, 8.72], [10.27, 4.56, 6.22], [6.23, 2.9, 9.5], [7.15, 9.85, 9.75], [4.6, 11.1, 2.92], [2.81, 7.69, 8.91], [6.98, 4.9, 7.17], [9.12, 3.62, 9.27], [10.43, 10.49, 4.82], [3.53, 6.14, 1.45], [3.73, 12.13, 0.07], [7.31, 11.94, 4.36], [10.55, 9.63, 9.52], [2.06, 0.62, 3.09], [7.08, 6.87, 1.63], [1.8, 10.15, 1.36], [0.87, 9.63, 7.36], [1.06, 6.05, 6.63], [7.53, 9.11, 5.27]]}}, "density": {"method": "The volume that VASP's r²SCAN gave after the learned potential's quench.", "known_error": "Against 31 measured amorphous metals it was 3% high on average, and its root-mean-square error in a change was 9%.", "g_per_cm3": 6.78}, "resistivity": {"method": "Calculated by the Kubo–Greenwood formula, in r²SCAN without spin, by our plane-wave PAW DFT code, at 500 eV on a shifted 3×3×3 mesh. The formula's delta function is broadened to a half-width of 0.1 eV at 1/e of its height. The conductivity is averaged over the axes. The structure is VASP's relaxed one, with no thermal motion, so the temperature enters only by the Fermi function. Spin–orbit coupling, localisation beyond the cell, and a real sample's impurities, voids and surfaces are left out.", "known_error": "It narrowly missed our bar on 93 measured amorphous metals with under 40% of Mn, Fe and Co. It was about 10% low on average, and the root-mean-square error of the logarithm was 26% (32% among films), against 53% for one constant. By a split made afterwards, the 71 that are based on transition metals give 21% against 28%, with 83% of clearly different pairs in the right order, where our bar is 85%. All ten that measure over 300 µΩ cm came out at 0.4 to 0.7 of that. Only one of the 93 held nitrogen, and none was a boride or phosphide of an early transition metal.", "at_300_k_microohm_cm": 181.0, "at_other_broadenings_microohm_cm": {"0.05 eV": 180.0, "0.2 eV": 170.0, "0.4 eV": 156.0}, "notes_on_the_results": {"cautions": ["Among the checked alloys that were calculated at 100 to 200 µΩ cm, one constant did as well as this method (22%), so a small difference from another such alloy may not be real."]}}, "density_of_states": {"method": "Our sums over the same levels, in r²SCAN without spin, by our plane-wave PAW DFT code, each broadened by exp(−x²/s²) with s = 0.15 eV, and counting both spins.", "known_error": "It wasn't checked against measurements. A measured Sommerfeld coefficient is larger than the bare one, by the electrons' coupling to vibrations and spins.", "at_the_fermi_level_per_ev_and_atom": 0.91}, "run_times": ["r²SCAN ground state and Kubo–Greenwood sums in our DFT code (98 atoms): 434 s on 16 vCPUs (AMD EPYC)."]}